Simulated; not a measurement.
{"formula": "Cs2Pb2O3", "space_group": "I2_13", "property": "spin–orbit splittings at the band edges", "method": {"name": "r²SCAN with spin–orbit coupling", "program": "dft", "known_error": "In our tests on 11 semiconductors with no atom heavier than tellurium, r²SCAN's split-off energies were typically 5% under the measured ones (in Carrier and Wei, arXiv:cond-mat/0403409), while its gaps are usually too narrow, and its spin splittings have had only one test against measurement (Sakano et al., arXiv:1205.3005)."}, "notes": ["The bands, and so the gap, were made self-consistent with spin–orbit coupling, with no atom moved.", "The remaining notes are on the crystal's structure and ground state.", "The gap in r²SCAN+rVV10 is typically 20 to 30% too narrow, by our tests.", "With spin–orbit coupling a gap in r²SCAN+rVV10 is usually too narrow, so it needn't be nearer the real one than the gap without."], "structure": {"cell": {"a": 9.004}, "sites": [["Cs", "8a", 0.0064, 0.0064, 0.0064], ["Pb", "8a", 0.2405, 0.2405, 0.2405], ["O", "12b", 0.2588, 0, 0.25]], "relaxed_in": "r²SCAN+rVV10", "starting_structure": "a calculated one from the Materials Project"}, "values": {"r²SCAN_gap_without_the_coupling_eV": 2.05, "r²SCAN_gap_with_the_coupling_eV": 1.43, "valence_top_at": "H", "conduction_bottom_at": "H", "valence_spin_splitting_meV": 0, "valence_spin_splitting_coefficient_α_eV_Å": "under 0.05", "conduction_spin_splitting_meV": 4, "conduction_spin_splitting_coefficient_α_eV_Å": 0.21}, "ground_state": {"method": "r²SCAN+rVV10", "program": "dft", "energy_above_hull_meV_per_atom": 0, "magnetic_order": "none"}, "notes_on_the_results": {"notes": ["Without the coupling, the conduction edge at H is a threefold level. With it, the second pair of levels there lies 894 meV higher than the first, and the third 894 meV higher. The closest fit to one threefold level has a split-off energy of 894 meV. That doesn't count as a value, since without the coupling another level lies 730 meV higher, and the coupling here may be strong enough to mingle the two.", "Without the coupling, the valence edge isn't a threefold level that lies clear of the other bands, so it gets no split-off energy.", "Spins at the valence edge: the band's two branches lie within 1 meV of each other. Near H they have no splitting that is linear in k, or one with a coefficient under 0.05 eV Å. The fit gives about 0.041, which is too small to be resolved here.", "Spins at the conduction edge: the band's two branches lie 4.4 meV apart. The edge lies 0.010 Å⁻¹ from H, where time reversal makes them meet, and under 1 meV lower than the band there. Near H they part by 2αk, with a linear coefficient α of 0.21 eV Å in every direction. The spins point towards the point or away from it, in a radial pattern. Their component along any one axis makes up at most 33% of their squared length, with each direction of k weighted by its splitting squared. Rashba's pattern makes up 0% of the spins' squared length, with the same weights."]}, "run_times": {"this_property": ["r²SCAN single point, 2 runs (14 atoms): 9 s (3×3×3 k-mesh) and 11 s (5×5×5 k-mesh) on 4 vCPUs (Intel Xeon 6975P-C).", "r²SCAN single point with band energies, 2 runs (14 atoms, 3×3×3 k-mesh): 7 s (bands at 2 k-points) and 20 s (bands at 22 k-points) on 4 vCPUs (Intel Xeon 6975P-C).", "r²SCAN+SOC single point with band energies (14 atoms, 3×3×3 k-mesh, with a search for the band edges over many further k-points): 33 s on 16 vCPUs (Intel Xeon).", "Together these used 12 vCPU-minutes."]}}